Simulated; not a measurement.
{"fragment": "SiF2N(CH3)2", "formula": "SiC2H6NF2", "face": "MnP-type RhSi(011)", "about": "Part of a network of reactions for the thermal atomic layer deposition of RhSi on itself. The slab was cut from the crystal at rev-vdW-DF2's lattice (a = 5.570, b = 3.107, c = 6.393 Å), and is 7.0 Å thick, with its lowest 50% of atoms held and Si outermost. In rev-vdW-DF2 it had the lowest surface energy of 38 endings of 9 low-index faces that aren't polar, each in its smallest cell, at chemical potentials midway between those of the film's equilibria with its two neighbouring solids. In rev-vdW-DF2's tests of this slab with Cl, CO and an adatom, a finer k-mesh than the energies' moved an energy of adsorption by up to 0.02 eV (1.2%), and more held layers by 0.05 eV (3.8%), where the percentages are of those energies' mean size. The film is taken to be this form of the crystal, though it may grow in another, or be amorphous.", "method": "Plane-wave PAW DFT. rev-vdW-DF2 made the structures and vibrations, from starts that learned potentials proposed, and r²SCAN+rVV10, optB88-vdW and RPBE are single points on those structures. optB88-vdW is close kin to rev-vdW-DF2, so their agreement shows little, and RPBE has no dispersion, so it binds large fragments too weakly. A star marks what is adsorbed. Each fragment is alone in its cell on a clean face, where a film that grows is crowded and rough. Energies are electronic, with no zero-point energy unless they say so. The slab is Rh48Si48, with its lowest 48 atoms held, in a cell of 1.58 nm² by 25 Å, with a dipole correction. Its k-mesh is 2×2 shifted for structures and 2×2 shifted for energies, which are extrapolated from a Gaussian smearing of 0.2 eV. Each energy had a search for lower electronic states. rev-vdW-DF2's also tested for a magnet, and the other methods have spin only where it found one. Free molecules and solids were relaxed in rev-vdW-DF2 too, in cells and meshes of their own, and each method has one cutoff for them and the slab. Atoms count as bonded within 1.22 times the sum of their covalent radii plus 0.1 Å, and hollows of different stacking aren't told apart. Wavenumbers are with the slab held still, so by the reduced mass the stretch of a bond to one of its atoms is too low, by up to about half where that atom is much the lighter.", "search": "The learned potential PET-MAD relaxed 112 starts, which were made by docking it at random sites. It then tried 96 changes to the lowest. Another learned potential relaxed 144 more starts. DFT relaxed 4 of the proposed structures.", "known_errors": ["Against 9 binding energies of H, O and small molecules on Ru, Rh and Ir, derived from measurements, the mean absolute error was 0.33 eV (29% of the mean size) in rev-vdW-DF2, 0.49 (43%) in r²SCAN+rVV10, 0.33 (29%) in optB88-vdW and 0.29 (25%) in RPBE. In rev-vdW-DF2, all of them were too strong. RPBE's error is mostly that of NH₃ and two alkanes, which it binds too weakly or not at all. In rev-vdW-DF2, 7 differences between them of over 0.2 eV (0.61 on average) were 25% off, and 100% had the right sign. So rev-vdW-DF2 missed our pass mark (0.2 eV and 25%, with differences under 50% off and 85% right in sign). Trends between faces are barely tested. No measured case had a halogen, a precursor or a large ligand, or was on Mo or a compound.", "A random 75 early fragments were searched again, about three times as hard and from another seed. In rev-vdW-DF2 that found a state over 0.1 eV lower (3% of a mean formation energy) in 6 of them, by at most 0.8 eV. The larger ones among them had had about 50 to 65 starts on PET-MAD, where later ones have 112."], "first_starts_that_became_something_else_on_PET-MAD": {"SiFN(CH3)2* + F*": 9}, "formation_energy_eV": {"reaction": "2 CH4(g) + NH3(g) + SiH4(g) + 2 HF(g) → SiF2N(CH3)2* + 5.5 H2(g)", "rev-vdW-DF2": -3.22, "r²SCAN+rVV10": -3.43, "optB88-vdW": -3.36, "RPBE": -1.28, "range": "2.15 eV, 76% of their mean size (0.21 eV without RPBE)", "signs": "agree"}, "in_rev-vdW-DF2": {"bonded": "N to 1 Si; Si to 1 Rh and 1 Si", "bonds_to_the_slab_Å": {"N5–Si(s)": [1.95], "Si10–Rh(s)": [2.28], "Si10–Si(s)": [2.76]}, "own_bonds_Å": {"C1–N5": 1.49, "N5–C6": 1.49, "N5–Si10": 1.89, "Si10–F11": 1.62, "Si10–F12": 1.62}, "bader_charge_e": -0.04, "bader_charges_e": {"C1": 0.28, "N5": -1.52, "C6": 0.28, "Si10": 2.44, "F11": -0.86, "F12": -0.87}, "work_function_eV": {"clean": 4.84, "with_it": 4.43}, "d_band_centre_of_the_bonded_atoms_when_clean_eV": -2.06, "largest_move_of_a_slab_atom_Å": 0.18, "poses_and_their_eV_above_it_on_the_structures_mesh": [["N to 1 Si; Si to 1 Rh and 1 Si", 0.0], ["N to 1 Si; Si to 1 Rh and 1 Si", 0.12], ["N to 1 Si; Si to 2 Rh", 0.17], ["N to 1 Si; Si to 1 Rh and 1 Si", 0.22]], "structure_Å": "C1 0.00 0.00 2.80; H2 0.38 0.10 3.82; H3 -1.02 -0.42 2.81; H4 -0.04 0.99 2.32; N5 0.89 -0.91 2.01; C6 0.92 -2.26 2.65; H7 1.55 -2.93 2.06; H8 1.32 -2.17 3.67; H9 -0.11 -2.66 2.69; Si10 2.58 -0.18 1.60; F11 2.68 1.06 2.64; F12 3.55 -1.26 2.31; Si(s) 0.35 -0.91 0.14; Rh(s) 2.38 0.30 -0.63"}, "run_times": ["a search for a fragment's poses with the learned potential PET-MAD (108 atoms): 1,049 s on 16 vCPUs (Intel Xeon).", "relaxations with a learned potential, and not DFT (108 atoms): 30 s on one shared H100.", "rev-vdW-DF2 relaxation of a slab, 5 runs (96 to 108 atoms): 34 to 383 s each on 16 vCPUs (AMD EPYC, Intel Xeon).", "rev-vdW-DF2 single point on a slab, with a search for lower electronic states, 3 runs (96 to 108 atoms): 30 to 357 s each on 16 vCPUs (AMD EPYC).", "r²SCAN+rVV10 single point on a slab, with a search for lower electronic states, 2 runs (96 to 108 atoms): 134 to 138 s each on 16 vCPUs (AMD EPYC).", "optB88-vdW single point on a slab, with a search for lower electronic states, 2 runs (96 to 108 atoms): 26 to 346 s each on 16 vCPUs (AMD EPYC, Intel Xeon).", "RPBE single point on a slab, with a search for lower electronic states, 2 runs (96 to 108 atoms): 19 to 28 s each on 16 vCPUs (AMD EPYC).", "rev-vdW-DF2 force constants of an adsorbate by finite differences in the DFT code, 2 runs (108 atoms): 743 to 766 s each on 16 vCPUs (AMD EPYC)."]}